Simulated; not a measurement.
{"material": "amorphous As₃₀Se₇₀", "nominal_atomic_percent": {"As": 30.0, "Se": 70.0}, "how_its_cells_were_made": "A learned potential (a NEP) cooled 6 melts of about 100 atoms (starting temperature 1200 K) at 0.7 K/ps, under 0.3 GPa, and another, PET-MAD, annealed them. VASP, in r²SCAN+rVV10 without spin, then relaxed each glass's atoms and volume at 0 K. The melts were cooled under a load, which was chosen to bring six trial glasses near their measured densities. So fast a quench leaves more disorder than a real glass has, and the composition may really crystallise or unmix.", "cell": "Number 4 of 6. One cell's values scatter about the glass's.", "atoms_in_the_cell": {"As": 30, "Se": 70}, "structure": {"method": "A learned potential's quench, last relaxed in r²SCAN+rVV10 by our DFT code.", "cubic_cell_side_angstrom": 14.333, "positions_angstrom": {"As": [[13.82, 2.34, 1.21], [4.93, 13.54, 11.6], [6.72, 12.47, 6.15], [2.63, 9.1, 2.72], [13.88, 0.12, 8.27], [5.95, 8.12, 8.64], [4.29, 3.17, 3.92], [8.93, 8.13, 1.1], [10.43, 12.56, 11.45], [7.8, 0.03, 3.52], [4.76, 13.78, 1.66], [3.23, 0.32, 8.41], [11.63, 6.64, 7.72], [7.36, 2.87, 5.64], [2.33, 12.36, 4.42], [13.3, 5.21, 2.71], [1.42, 4.78, 4.72], [10.2, 3.24, 8.12], [5.01, 4.44, 12.96], [7.71, 0.99, 14.0], [13.93, 13.27, 0.51], [0.59, 3.7, 9.41], [12.5, 10.1, 12.45], [13.82, 3.9, 12.62], [3.26, 6.1, 10.21], [9.29, 14.12, 8.35], [0.39, 7.97, 0.36], [5.37, 10.41, 11.28], [8.06, 6.34, 6.07], [11.86, 6.97, 11.91]], "Se": [[5.02, 2.83, 6.19], [10.03, 11.81, 8.04], [0.88, 10.57, 5.59], [10.64, 1.24, 6.87], [6.98, 1.5, 10.62], [11.94, 10.57, 2.53], [12.26, 8.02, 5.8], [13.88, 14.12, 5.86], [3.79, 10.9, 5.76], [2.16, 5.54, 6.88], [10.39, 0.39, 10.44], [5.1, 2.8, 9.94], [10.43, 13.31, 13.76], [0.21, 5.77, 8.17], [12.96, 12.68, 2.64], [5.87, 10.76, 4.69], [2.85, 5.38, 12.5], [0.41, 9.98, 13.32], [7.02, 12.92, 1.71], [11.72, 5.82, 0.92], [12.2, 0.54, 14.01], [5.77, 6.99, 6.52], [5.64, 9.91, 0.51], [7.7, 5.09, 0.75], [12.93, 11.68, 8.35], [9.63, 8.06, 8.05], [5.38, 5.56, 0.72], [1.46, 13.16, 9.01], [12.67, 2.94, 3.24], [0.79, 4.43, 1.29], [8.97, 7.17, 10.17], [9.03, 2.22, 1.28], [7.82, 3.67, 7.85], [6.89, 12.17, 12.03], [0.97, 0.51, 1.79], [3.14, 1.64, 10.44], [5.75, 8.64, 12.81], [0.63, 2.24, 7.49], [12.54, 8.75, 10.45], [8.69, 8.28, 4.68], [8.57, 6.63, 13.54], [3.59, 8.77, 8.35], [13.2, 11.8, 6.0], [10.79, 7.41, 4.08], [7.66, 11.22, 8.01], [12.85, 3.09, 10.5], [7.9, 2.77, 12.39], [3.54, 5.53, 3.92], [2.06, 2.45, 4.43], [11.09, 4.66, 6.39], [9.26, 10.21, 0.01], [5.66, 1.82, 0.94], [0.26, 8.62, 2.71], [3.97, 2.34, 13.73], [4.42, 14.32, 3.89], [10.57, 5.47, 10.47], [12.83, 12.2, 11.31], [14.12, 6.14, 11.89], [8.82, 12.83, 5.05], [2.57, 11.47, 2.18], [2.8, 8.3, 0.46], [5.67, 6.38, 10.32], [6.68, 8.48, 2.01], [11.64, 4.02, 13.77], [3.51, 11.63, 12.21], [7.45, 4.85, 4.21], [5.07, 13.27, 9.16], [2.71, 8.44, 10.48], [9.95, 0.47, 2.54], [9.64, 11.03, 2.2]]}}, "density": {"method": "The volume that VASP's r²SCAN+rVV10 gave after the learned potential's quench.", "known_error": "It was about 4% under the measured density in 32 chalcogenide glasses and films.", "g_per_cm3": 4.38}, "thermal_conductivity": {"method": "Calculated by the harmonic theory of Allen and Feldman, in r²SCAN+rVV10 without spin, by our plane-wave PAW DFT code. That relaxed the cell's atoms again at its volume, to 0.003 eV/Å, and found its force constants by perturbation theory, at 300 eV and Γ. They were interpolated to 4×4×4 wavevectors, with the long-ranged forces of the Born charges. A mode's diffusivity sums its couplings to the others by the heat flux, and we gave that sum's delta function a Gaussian's standard deviation of 0.37 meV, which is four spacings of the lower half of the modes. The modes have Bose–Einstein statistics, and the structure is frozen at every temperature. Anharmonicity, the long free paths of sound waves, any electrons' heat and a film's interfaces are left out.", "known_error": "It usually reads low, and it failed its check on changes. For about 35 chalcogenide glasses and films at room temperature, it gave a median of about 0.75 of the measured value, and 0.6 to 1.15 for eight in ten. Most bulk selenides read about 0.7, as did Ge₂Sb₂Te₅, the best-measured film, while one laboratory's films and two Te-rich glasses mostly read high. It followed the changes among bulk Ge–Ga–Se glasses, but among like tellurides it did worse than assuming none. Other temperatures are unchecked, and many such glasses soften or crystallise below 600 K.", "at_300_k_w_per_m_k": 0.14, "along_x_y_and_z_at_300_k_w_per_m_k": [0.141, 0.137, 0.142], "by_temperature_w_per_m_k": {"100 K": 0.127, "150 K": 0.134, "200 K": 0.138, "250 K": 0.139, "300 K": 0.14, "400 K": 0.141, "500 K": 0.142, "600 K": 0.142}}, "dielectric_response": {"method": "Perturbation theory in r²SCAN+rVV10 by our DFT code, on one shifted k-point, with the ions' part from the harmonic modes at Γ. One soft mode can dominate that part in a cell.", "known_error": "These weren't checked against measurements, and defect levels in a quenched cell's gap can inflate them. In 99 chalcogenide cells the electronic constant was a median 6% above that of a method in VASP, and the static one 9%.", "electronic_dielectric_constant": 8.11, "static_dielectric_constant": 13.3, "mean_born_charges_e": {"As": 1.84, "Se": -0.79}}, "run_times": ["r²SCAN+rVV10 relaxation, perturbation theory with a field and Allen–Feldman sums in our DFT code (100 atoms): 1,433 s on 16 vCPUs (AMD EPYC)."]}